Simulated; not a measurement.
{"formula": "HfPt", "space_group": "Pm-3m", "property": "shifts of the vibrations at Γ with pressure", "method": {"name": "harmonic modes at Γ, from force constants by perturbation theory in r²SCAN, in cells with 2% less and more volume, with the shape and atoms relaxed", "program": "The DFT code, with our own scripts for the modes and their slopes", "known_error": "In our only test on a metal, Sb, the slope was nearly twice the measured one, while in 14 insulators without moments, half of 62 measured slopes, all under 10 cm⁻¹ per GPa, were met within 0.4."}, "notes": ["A Grüneisen parameter is −d ln ν/d ln V, and a slope is that times the frequency over the bulk modulus, both at zero pressure and 0 K.", "In our tests, two codes' Grüneisen parameters differed by up to 0.15 for lines above 170 cm⁻¹, and mostly by up to 0.4 for those from 90 to 150, and none under 90 was compared. For a line near 90 cm⁻¹ that pressure softens fast, they were −5.9 and −4.4.", "In our tests on 20 non-magnetic metals in r²SCAN, 1.5 times the k-points along each axis changed the highest line's Grüneisen parameter by 3% or less in 18, and by 10 and 14% in the other two.", "The k-points can move a metal's low modes far: in our tests a denser mesh raised one by half in one metal, and made a large imaginary one real in another.", "The values leave out spin–orbit coupling.", "The remaining notes are on the crystal's structure and ground state.", "A real form can lie above another if it is made at high pressure or temperature. DFT can also misrank two forms, as r²SCAN puts rutile above anatase, and hcp Co above bcc."], "caution": "Some of these results are doubtful; see the notes after them.", "values": {"highest_mode_slope_cm-1_per_GPa": 2.2, "highest_mode_gruneisen_parameter": 4.1, "least_gruneisen_parameter_of_modes_from_50_cm-1": 4.1, "modes": [{"frequency_cm-1": 102, "symmetry": "T1u", "allowed_in": "infrared", "gruneisen_parameter": 4.1, "slope_cm-1_per_GPa": 2.2, "kinetic_energy_and_motion": "Hf 52%, Pt 48%"}], "bulk_modulus_GPa": 192}, "structure": {"cell": {"a": 3.315}, "sites": [["Hf", "1a", 0, 0, 0], ["Pt", "1b", 0.5, 0.5, 0.5]], "relaxed_in": "r²SCAN", "starting_structure": "a calculated one from the Materials Project"}, "ground_state": {"method": "r²SCAN", "program": "dft", "energy_above_hull_meV_per_atom": 212, "magnetic_order": "none"}, "notes_on_the_results": {"notes": ["If it's really a metal, free electrons largely hide the infrared lines.", "Its harmonic spectrum, by frozen waves, has a mode of 63i cm⁻¹ at M, so the crystal may distort at 0 K, and all of this is for the undistorted structure.", "The remaining notes are on the crystal's structure and ground state.", "The crystal lies 212 meV per atom above another structure of this formula, one from the Materials Project in space group Cmcm."]}, "run_times": {"this_property": ["r²SCAN relaxation in a fixed cell, 3 runs (2 atoms, 5,488 k-points, 1 step): 11 to 18 s each on 4 vCPUs (Intel Xeon), summing to 40 s.", "r²SCAN DFPT Γ-point phonons with their ground state, 3 runs (2 atoms, 5,488 k-points): 50 to 73 s each on 16 vCPUs (Intel Xeon), summing to 3.0 min.", "Together these used 50 vCPU-minutes."]}}